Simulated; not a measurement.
{"formula": "Bi2Te3", "space_group": "R-3m", "property": "sound speeds, the Debye temperature, and rough estimates of the thermal conductivity", "method": {"name": "Christoffel's equation for sound, starting from the crystal as relaxed in r²SCAN", "program": "dft", "run_in": "r²SCAN", "by_quantity": ["Debye temperature, longitudinal speed of sound, transverse speed of sound: r²SCAN, from the elastic constants"], "in_general": "The elastic constants, from strained cells in the ground state's own method, give the speeds and the Debye temperature. Cahill's model gives the conductivity of a glass, and Slack's formula a rough one for the crystal, with no scattering calculated and the anharmonicity guessed from Poisson's ratio. In our test on 51 measured crystals, with r²SCAN's elastic constants, Slack's was typically off by a factor of 2.6, either way. The ground state's own program gives the stresses. Our own scripts fit the elastic constants to them, and apply the published formulas.", "caveats": ["r²SCAN has no long-range dispersion forces, so any speed that rests on contacts between neutral layers, chains or molecules is unsure."]}, "notes": ["r²SCAN has no long-range dispersion forces, so any speed that rests on contacts between neutral layers, chains or molecules is unsure."], "values": {"longitudinal_sound_speed_of_a_polycrystal_in_km/s": 2.27, "shear_sound_speed_of_a_polycrystal_in_km/s": 1.35, "Debye_mean_of_the_sound_speeds_in_km/s": 1.4, "highest_sound_speed_in_any_direction_in_km/s": 2.94, "lowest_sound_speed_in_any_direction_in_km/s": 1.04, "acoustic_impedance_of_a_polycrystal_in_MRayl": 16.5, "Debye_temperature_from_the_elastic_constants_in_K": 126, "least_lattice_thermal_conductivity_at_300_K_by_Cahill's_model_in_W/(m_K)": 0.25, "lattice_thermal_conductivity_at_300_K_by_Slack's_formula_in_W/(m_K)": 2.0}, "structure": {"cell": {"a": 4.417, "c": 32.441}, "sites": [["Bi", "6c", 0, 0, 0.3966], ["Te", "3a", 0, 0, 0], ["Te", "6c", 0, 0, 0.2175]], "relaxed_in": "r²SCAN", "starting_structure": "a measured one from the Crystallography Open Database"}, "notes_on_the_results": {"notes": ["Sound, from the elastic constants by the DFT code's r²SCAN: in a polycrystal 2.27 km/s lengthwise and 1.35 in shear, from a bulk modulus of 19.8 GPa, a shear modulus of 13.2 GPa and a density of 7.28 g/cm³. Its acoustic impedance is 16.5 MRayl.", "The three waves' speeds in km/s are 2.91, 1.84 and 1.04 along a; 1.55, 1.15 and 1.15 along c. Over all directions they range from 1.04 to 2.94.", "Debye temperature: 126 K, from a mean speed of 1.40 km/s, which is over the single crystal's directions and weights the slowest waves most.", "Cahill's model gives 0.25 W/(m K) at 300 K for the conductivity that its lattice would have as a glass, which is roughly the least that it could have.", "Slack's formula gives 2 W/(m K) at 300 K, for 5 atoms in the primitive cell and a Grüneisen parameter of 1.40, which is only guessed from Poisson's ratio, 0.23. No scattering of phonons was calculated."]}, "run_times": {"this_calculation": ["r²SCAN relaxation in a fixed cell for the elastic constants, 5 runs (5 atoms, 392 k-points): from 16 s (3 steps) to 31 s (4 steps) on 16 vCPUs (Intel Xeon), summing to 2.0 min.", "r²SCAN single point for the elastic constants (5 atoms, 392 k-points): 6 s on 4 vCPUs (Intel Xeon).", "Together these used 33 vCPU-minutes."]}}